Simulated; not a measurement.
{"formula": "Mn4AuSiC2", "space_group": "P-6m2", "property": "plasma frequency and Fermi velocity", "method": {"name": "r²SCAN", "program": "The DFT code and BoltzTraP2 26.3.1", "known_error": "In our tests on 28 metals, its plasma frequencies missed the measured ones by 13% in the median and were mostly too high, most of all in the magnets Fe and FeSn, at 1.7 and 2.6 times the measured."}, "notes": ["BoltzTraP2 interpolated the bands from 768 irreducible k-points. The sums over the Fermi surface are at 300 K, without spin–orbit coupling. The plasma frequency is Drude's, unscreened. All electrons are taken to have one mean free path λ, which isn't calculated. Correlations that make electrons heavier are left out.", "These are the figures of the magnetic order that is given, and can change much with that order.", "The remaining notes are on the crystal's structure and ground state.", "r²SCAN can give a metal moments that are too large, or that the real one lacks, and can choose the wrong order."], "values": {"plasma_frequency_eV": 2.13, "rms_fermi_velocity_1e5_m_per_s": 2.37, "resistivity_times_mean_free_path_1e-16_ohm_m2": 30.7, "lowest_plasma_frequency_eV": 1.57, "highest_plasma_frequency_eV": 2.36, "resistivity_times_mean_free_path_along_best_axis_1e-16_ohm_m2": 25.4, "resistivity_times_mean_free_path_along_worst_axis_1e-16_ohm_m2": 52.2}, "structure": {"cell": {"a": 2.884, "c": 12.611}, "sites": [["Mn", "2g", 0, 0, 0.3495], ["Mn", "2h", "1/3", "2/3", 0.1764], ["Au", "1a", 0, 0, 0], ["Si", "1d", "1/3", "2/3", 0.5], ["C", "2i", "2/3", "1/3", 0.2605]], "relaxed_in": "r²SCAN", "starting_structure": "a calculated one from the Open Quantum Materials Database"}, "ground_state": {"method": "r²SCAN", "program": "dft", "energy_above_hull_meV_per_atom": 158, "magnetic_order": "antiferromagnetic"}, "notes_on_the_results": {"notes": ["The plasma frequency is 2.36 eV in the ab plane and 1.57 along c, with a root mean square of 2.13. On their own k-mesh, these sums have 0.35 states per eV and atom at the Fermi level.", "The resistivity times λ is 25.4 × 10⁻¹⁶ Ω m² in the ab plane and 52.2 along c, with a harmonic mean of 30.7."]}, "run_times": {"this_property": ["r²SCAN single point with band energies, 8 runs (16 atoms, 578 k-points, spin-polarised): from 31 s (bands at 60 k-points) to 84 s (bands at 320 k-points) on 16 vCPUs (AMD EPYC), summing to 8.5 min.", "BoltzTraP2, band interpolation and Boltzmann transport, 4 runs (16 atoms): from 4 s (14 bands, 60 irreducible k-points) to 9 s (16 bands, 768 irreducible k-points) on 4 vCPUs (AMD EPYC), summing to 23 s.", "Together these used 2.3 vCPU-hours."]}}